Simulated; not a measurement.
{"fragment": "HfH(NH2)CpCl", "formula": "HfC5H8NCl", "abbreviations": {"Cp": "cyclopentadienyl, C5H5"}, "face": "HfN(100)", "about": "Part of a network of reactions for the thermal atomic layer deposition of HfN on itself. The slab was cut from the crystal at rev-vdW-DF2's lattice (a = 4.529 Å), and is 6.9 Å thick, with its lowest 50% of atoms held and Hf and N outermost. In rev-vdW-DF2 it had the lowest surface energy of 6 endings with the film's own formula, of 6 low-index faces that aren't polar, each in its smallest cell. In rev-vdW-DF2's tests of this slab with Cl, CO and an adatom, a finer k-mesh than the energies' moved an energy of adsorption by up to 0.02 eV (1.1%), a wider cell (where the site was the same) by 0.01 eV (0.6%), and more held layers by 0.07 eV (3.0%), where the percentages are of those energies' mean size. Its low work function can bring the program's warning of density in the vacuum, but 7.5 Å more vacuum moved the energies of NH₃, NH₂ and Br by at most 0.001 eV (0.1% of their binding). Vibrations are taken on a rigid slab, so by the reduced mass the stretch of a bond to one of its N, other than H's, can be a quarter or more too low.", "method": "Plane-wave PAW DFT. rev-vdW-DF2 made the structures and vibrations, from starts that learned potentials proposed, and r²SCAN+rVV10, optB88-vdW and RPBE are single points on those structures. optB88-vdW is close kin to rev-vdW-DF2, so their agreement shows little, and RPBE has no dispersion, so it binds large fragments too weakly. A star marks what is adsorbed. Each fragment is alone in its cell on a clean face, where a film that grows is crowded and rough. Energies are electronic, with no zero-point energy unless they say so. The slab is Hf40N40, with its lowest 40 atoms held, in a cell of 1.03 nm² by 25 Å, with a dipole correction. Its k-mesh is 2×2 shifted for structures and 3×3 for energies, which are extrapolated from a Gaussian smearing of 0.2 eV. Each energy had a search for lower electronic states. rev-vdW-DF2's also tested for a magnet, and the other methods have spin only where it found one. Free molecules and solids were relaxed in rev-vdW-DF2 too, in cells and meshes of their own, and each method has one cutoff for them and the slab. Atoms count as bonded within 1.22 times the sum of their covalent radii plus 0.1 Å, and hollows of different stacking aren't told apart. Wavenumbers are with the slab held still, so by the reduced mass the stretch of a bond to one of its atoms is too low, by up to about half where that atom is much the lighter.", "search": "The learned potential PET-MAD relaxed 112 starts, which were made by docking it at random sites. It then tried 96 changes to the lowest. Another learned potential relaxed 144 more starts. DFT relaxed 5 of the proposed structures.", "known_errors": ["Against 9 binding energies of H, O and small molecules on Ru, Rh and Ir, derived from measurements, the mean absolute error was 0.33 eV (29% of the mean size) in rev-vdW-DF2, 0.49 (43%) in r²SCAN+rVV10, 0.33 (29%) in optB88-vdW and 0.29 (25%) in RPBE. In rev-vdW-DF2, all of them were too strong. RPBE's error is mostly that of NH₃ and two alkanes, which it binds too weakly or not at all. In rev-vdW-DF2, 7 differences between them of over 0.2 eV (0.61 on average) were 25% off, and 100% had the right sign. So rev-vdW-DF2 missed our pass mark (0.2 eV and 25%, with differences under 50% off and 85% right in sign). Trends between faces are barely tested. No measured case had a halogen, a precursor or a large ligand, or was on Mo or a compound.", "In all 26 whole reactions that were checked against tabulated enthalpies (of metal halides, carbonyls and RuO₄), all four methods put the way from the gaseous precursor to the film too far uphill, by a mean 1.6 to 1.9 eV a molecule (47% to 57% of the mean size). Their spread doesn't show this error, and how it's shared among the steps is unknown.", "A random 75 early fragments were searched again, about three times as hard and from another seed. In rev-vdW-DF2 that found a state over 0.1 eV lower (3% of a mean formation energy) in 6 of them, by at most 0.8 eV. The larger ones among them had had about 50 to 65 starts on PET-MAD, where later ones have 112."], "first_starts_that_became_something_else_on_PET-MAD": {"HfH(NH2)(Cp)* + Cl*": 1, "Hf(NH2)CpCl* + H*": 1}, "formation_energy_eV": {"reaction": "Hf(solid) + 5 CH4(g) + HCl(g) + NH3(g) → HfH(NH2)CpCl* + 8 H2(g)", "rev-vdW-DF2": -0.9, "r²SCAN+rVV10": -0.96, "optB88-vdW": -1.26, "RPBE": 1.62, "range": "2.88 eV, 243% of their mean size (0.36 eV without RPBE)", "signs": "differ, but only by RPBE's"}, "in_rev-vdW-DF2": {"bonded": "Hf to 4 Hf and 1 N; Cl to 1 Hf; H to 1 Hf; N to 1 Hf", "bonds_to_the_slab_Å": {"Hf1–N(s)": [2.24], "Hf1–Hf(s)": [3.06, 3.19, 3.26, 3.4], "Cl12–Hf(s)": [2.59], "H13–Hf(s)": [1.99], "N14–Hf(s)": [2.23]}, "own_bonds_Å": {"Hf1–C2": 2.49, "Hf1–C4": 2.46, "C2–C4": 1.43, "Hf1–C6": 2.48, "C4–C6": 1.43, "Hf1–C8": 2.51, "C6–C8": 1.42, "Hf1–C10": 2.53, "C2–C10": 1.42, "C8–C10": 1.42, "Hf1–Cl12": 2.6, "Hf1–H13": 1.99, "Hf1–N14": 2.25}, "bader_charge_e": -0.76, "bader_charges_e": {"Hf1": 1.82, "C2": -0.14, "C4": -0.27, "C6": -0.14, "C8": -0.15, "C10": -0.14, "Cl12": -0.73, "N14": -1.31}, "work_function_eV": {"clean": 2.87, "with_it": 2.96}, "d_band_centre_of_the_bonded_atoms_when_clean_eV": 1.44, "largest_move_of_a_slab_atom_Å": 0.15, "wavenumbers_cm-1": "55 65 67 80 89 127 133 180 220 243 263 275 284 386 426 521 588 594 655 667 684 765 775 794 827 829 862 874 978 998 1041 1051 1103 1109 1235 1343 1351 1409 1412 1415 1490 3008 3116 3130 3136 3148 3351 3442", "poses_and_their_eV_above_it_on_the_structures_mesh": [["Hf to 4 Hf and 1 N; Cl to 1 Hf; H to 1 Hf; N to 1 Hf", 0.0], ["Hf to 4 Hf and 1 N; Cl to 1 Hf; H to 1 Hf; N to 1 Hf", 0.02]], "structure_Å": "Hf1 0.00 0.00 2.23; C2 1.62 1.25 3.65; H3 2.68 1.04 3.57; C4 0.91 2.20 2.84; H5 1.37 2.96 2.21; C6 -0.45 2.20 3.30; H7 -1.25 2.80 2.88; C8 -0.58 1.24 4.34; H9 -1.49 0.98 4.86; C10 0.70 0.66 4.56; H11 0.94 -0.11 5.29; Cl12 -1.18 -2.29 2.57; H13 -1.92 0.45 1.92; N14 1.77 -1.40 2.23; H15 1.53 -2.35 2.53; H16 2.56 -1.09 2.79; Hf(s) 0.98 1.81 -0.04; Hf(s) 2.01 -1.27 0.01; Hf(s) -2.11 0.78 -0.04; Hf(s) -1.09 -2.30 -0.02; N(s) -0.06 -0.28 0.01"}, "run_times": ["a search for a fragment's poses with the learned potential PET-MAD (96 atoms): 472 s on 16 vCPUs (Intel Xeon).", "relaxations with a learned potential, and not DFT (96 atoms): 28 s on one shared H100.", "rev-vdW-DF2 relaxation of a slab, 6 runs (80 to 96 atoms): 41 to 779 s each on 16 vCPUs (AMD EPYC, Intel Xeon).", "rev-vdW-DF2 single point on a slab, with a search for lower electronic states, 3 runs (80 to 96 atoms): 50 to 641 s each on 16 vCPUs (AMD EPYC, Intel Xeon).", "r²SCAN+rVV10 single point on a slab, with a search for lower electronic states, 2 runs (80 to 96 atoms): 185 to 218 s each on 16 vCPUs (AMD EPYC).", "optB88-vdW single point on a slab, with a search for lower electronic states, 2 runs (80 to 96 atoms): 68 to 92 s each on 16 vCPUs (AMD EPYC, Intel Xeon).", "RPBE single point on a slab, with a search for lower electronic states, 2 runs (80 to 96 atoms): 60 to 66 s each on 16 vCPUs (AMD EPYC).", "rev-vdW-DF2 force constants of an adsorbate by finite differences in the DFT code, 3 runs (96 atoms): 888 to 1,078 s each on 16 vCPUs (AMD EPYC, Intel Xeon)."]}